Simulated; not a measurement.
{"fragment": "CH2CCHC", "formula": "C4H3", "face": "Rh(100)", "about": "Part of a network of reactions for the thermal atomic layer deposition of Rh on itself. The slab was cut from the crystal at rev-vdW-DF2's lattice (a = 3.811 Å), and is 7.6 Å thick, with its lowest 60% of atoms held. In rev-vdW-DF2 its surface energy is 14% above that of the lowest face that was tried, (111). In rev-vdW-DF2's tests of this slab with Cl, CO and an adatom, a finer k-mesh than the energies' moved an energy of adsorption by up to 0.01 eV (0.6%), a wider cell (where the site was the same) by 0.007 eV (0.4%), and more held layers by 0.02 eV (1.1%), where the percentages are of those energies' mean size.", "method": "Plane-wave PAW DFT. rev-vdW-DF2 made the structures and vibrations, from starts that learned potentials proposed, and r²SCAN+rVV10, optB88-vdW and RPBE are single points on those structures. optB88-vdW is close kin to rev-vdW-DF2, so their agreement shows little, and RPBE has no dispersion, so it binds large fragments too weakly. A star marks what is adsorbed. Each fragment is alone in its cell on a clean face, where a film that grows is crowded and rough. Energies are electronic, with no zero-point energy unless they say so. The slab is Rh80, with its lowest 48 atoms held, in a cell of 1.16 nm² by 22.5 Å, with a dipole correction. Its k-mesh is 2×2 shifted for structures and 3×3 for energies, which are extrapolated from a Gaussian smearing of 0.2 eV. Each energy had a search for lower electronic states. rev-vdW-DF2's also tested for a magnet, and the other methods have spin only where it found one. Free molecules and solids were relaxed in rev-vdW-DF2 too, in cells and meshes of their own, and each method has one cutoff for them and the slab. Atoms count as bonded within 1.22 times the sum of their covalent radii plus 0.1 Å, and hollows of different stacking aren't told apart. Wavenumbers are with the slab held still, so by the reduced mass the stretch of a bond to one of its atoms is too low, by up to about half where that atom is much the lighter.", "search": "The learned potential PET-MAD relaxed 112 starts, which were made by docking it at random sites. It then tried 64 changes to the lowest. Another learned potential relaxed 144 more starts. DFT relaxed 4 of the proposed structures.", "known_errors": ["Against 9 binding energies of H, O and small molecules on Ru, Rh and Ir, derived from measurements, the mean absolute error was 0.33 eV (29% of the mean size) in rev-vdW-DF2, 0.49 (43%) in r²SCAN+rVV10, 0.33 (29%) in optB88-vdW and 0.29 (25%) in RPBE. In rev-vdW-DF2, all of them were too strong. RPBE's error is mostly that of NH₃ and two alkanes, which it binds too weakly or not at all. In rev-vdW-DF2, 7 differences between them of over 0.2 eV (0.61 on average) were 25% off, and 100% had the right sign. So rev-vdW-DF2 missed our pass mark (0.2 eV and 25%, with differences under 50% off and 85% right in sign). Trends between faces are barely tested. No measured case had a halogen, a precursor or a large ligand, or was on Mo or a compound.", "A random 75 early fragments were searched again, about three times as hard and from another seed. In rev-vdW-DF2 that found a state over 0.1 eV lower (3% of a mean formation energy) in 6 of them, by at most 0.8 eV. The larger ones among them had had about 50 to 65 starts on PET-MAD, where later ones have 112."], "first_starts_that_became_something_else_on_PET-MAD": {"CHCCHC* + H*": 2, "CH2CCC* + H*": 2, "CH2CCCH*": 1, "CH2C(C)CH*": 1, "others": 1}, "formation_energy_eV": {"reaction": "4 CH4(g) → CH2CCHC* + 6.5 H2(g)", "rev-vdW-DF2": 3.67, "r²SCAN+rVV10": 3.95, "optB88-vdW": 3.86, "RPBE": 5.23, "range": "1.56 eV, 37% of their mean size (0.28 eV without RPBE)", "signs": "agree"}, "in_rev-vdW-DF2": {"bonded": "C to 4 Rh; C to 1 Rh; C to 2 Rh (×2); H to 1 Rh", "bonds_to_the_slab_Å": {"C1–Rh(s)": [2.0, 2.0, 2.23, 2.41], "C2–Rh(s)": [2.17], "C4–Rh(s)": [2.02, 2.15], "C5–Rh(s)": [2.16, 2.44], "H7–Rh(s)": [2.02]}, "own_bonds_Å": {"C1–C2": 1.45, "C2–H3": 1.1, "C2–C4": 1.43, "C4–C5": 1.44, "C5–H6": 1.1, "C5–H7": 1.14}, "bader_charge_e": -0.59, "bader_charges_e": {"C1": -0.37, "C2": -0.04, "H3": 0.08, "C4": -0.18, "C5": -0.16, "H6": 0.07, "H7": 0.02}, "work_function_eV": {"clean": 5.37, "with_it": 4.89}, "d_band_centre_of_the_bonded_atoms_when_clean_eV": -1.69, "largest_move_of_a_slab_atom_Å": 0.13, "wavenumbers_cm-1": "165 190 302 326 340 410 420 455 502 557 791 885 930 1033 1081 1203 1318 1397 2511 2937 3016", "poses_and_their_eV_above_it_on_the_structures_mesh": [["C to 4 Rh; C to 1 Rh; C to 2 Rh (×2); H to 1 Rh", 0.0], ["C to 4 Rh; C to 1 Rh; C to 2 Rh (×2)", 0.07], ["C to 4 Rh; C to 1 Rh; C to 2 Rh (×2); H to 1 Rh", 0.07], ["C to 2 Rh (×3); C to 1 Rh; H to 1 Rh", 0.38]], "structure_Å": "C1 0.00 0.00 1.05; C2 -0.35 -1.04 2.00; H3 -0.94 -0.89 2.91; C4 0.18 -2.28 1.51; C5 -0.06 -3.68 1.79; H6 -0.73 -3.94 2.63; H7 0.89 -4.29 1.96; Rh(s) 1.46 -1.66 0.09; Rh(s) 1.41 1.06 0.10; Rh(s) -1.30 -1.55 0.12; Rh(s) -1.29 1.17 0.07; Rh(s) 1.49 -4.35 0.04; Rh(s) -1.24 -4.27 0.08"}, "run_times": ["a search for a fragment's poses with the learned potential PET-MAD (87 atoms): 519 s on 16 vCPUs (AMD EPYC).", "relaxations with a learned potential, and not DFT (87 atoms): 26 s on one shared H100.", "rev-vdW-DF2 relaxation of a slab, 5 runs (80 to 87 atoms): 67 to 218 s each on 16 vCPUs (AMD EPYC, Intel Xeon).", "rev-vdW-DF2 single point on a slab, with a search for lower electronic states, 3 runs (80 to 87 atoms): 26 to 834 s each on 16 vCPUs (AMD EPYC, Intel Xeon).", "r²SCAN+rVV10 single point on a slab, with a search for lower electronic states, 2 runs (80 to 87 atoms): 196 to 309 s each on 16 vCPUs (AMD EPYC, Intel Xeon).", "optB88-vdW single point on a slab, with a search for lower electronic states, 2 runs (80 to 87 atoms): 98 to 137 s each on 16 vCPUs (Intel Xeon).", "RPBE single point on a slab, with a search for lower electronic states, 2 runs (80 to 87 atoms): 41 to 158 s each on 16 vCPUs (Intel Xeon).", "rev-vdW-DF2 force constants of an adsorbate by finite differences in the DFT code, 2 runs (87 atoms): 479 to 977 s each on 16 vCPUs (AMD EPYC, Intel Xeon)."]}